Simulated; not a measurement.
{"formula": "PrCoGe2", "space_group": "Cmcm", "property": "magnetic moments under pressure", "method": {"name": "r²SCAN, from cells of slightly less and more volume with the shape and atoms relaxed, at 0 K", "program": "our DFT code", "known_error": "In our tests of r²SCAN on three strongly magnetic metals, the net moment's fall with pressure was within 12% of the measured one in two of them, but three times too small in YFe₂, and in 29 crystals whose d ln m/d ln V was 1 or more, another meta-GGA found no magnetic order in half, and typically differed by a factor of two in the rest; none of those tests used our PAW files with 4f in the core."}, "notes": ["The remaining notes are on the crystal's structure and ground state.", "Pr is calculated as trivalent, with its 4f electrons held in the core, so their moment and levels are left out. Its PAW file is pslibrary's, regenerated with an added f projector that was set by agreement with VASP."], "caution": "The crystal's structure or ground state is in some doubt; see the notes after the results.", "values": {"log_moment_slope_with_log_volume": 11.1, "hydrostatic_bulk_modulus_GPa": 92.0}, "structure": {"cell": {"a": 4.275, "b": 16.745, "c": 4.205}, "sites": [["Pr", "4c", 0, 0.1091, 0.25], ["Co", "4c", 0, 0.318, 0.25], ["Ge", "4c", 0, 0.4549, 0.25], ["Ge", "4c", 0, 0.7499, 0.25]], "relaxed_in": "r²SCAN", "starting_structure": "a calculated one from the Materials Project"}, "ground_state": {"method": "r²SCAN", "program": "our DFT code", "energy_above_hull_meV_per_atom": 0, "magnetic_order_without_4f_moments": "antiferromagnetic"}, "notes_on_the_results": {"notes": ["With 2% less and more volume (steps of 0.02 in ln V), and the shape and atoms relaxed, in the same magnetic order, the pressure changes by +1.90 and −1.78 GPa, which is a bulk modulus of 92.0 GPa. Each 1% of volume changes a by 0.35%, b by 0.44% and c by 0.21%.", "The integral of the spin density's size, which is 0.27 μB per atom, changes by −27.12% when squeezed and by +17.41% when stretched, so d ln m/d ln V is 11.13.", "The remaining notes are on the crystal's structure and ground state.", "Only some starts reach its moments, and DFT often gives such a metal moments that the real one lacks, so this one's may not be real."]}, "run_times": {"this_property": ["Our DFT code, r²SCAN relaxation in a fixed cell, 13 runs (16 atoms, 320 k-points, spin-polarised): from 75 s (1 step) to 6.0 min (3 steps) on 16 vCPUs, summing to 30 min."]}}